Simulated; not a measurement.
{"formula": "Sc3Pd4Al2", "space_group": "P-3m1", "property": "orbital make-up of the electronic states", "method": {"name": "r²SCAN, with Löwdin's projections of the states", "program": "our DFT code", "known_error": "In our tests on 61 crystals, our DFT code and VASP agreed within 0.05 eV on a centre and 1 point on a share nine times in ten, but another choice of orbitals often changes a share by 10 to 60% of itself, and typically moves a centre by 0.1 eV, or by 0.3 for an early metal's d and 0.7 for a metal's p."}, "notes": ["Our DFT code projects the states on free atoms' orbitals, made orthogonal by Löwdin's method, and our own script averages over energy, so counts and shares are approximate.", "A shell's centre is the mean energy of the middle 80% of its filled states, over all its element's atoms, and its marks are the means around their 10% and 90% points. Its count includes its share of the bonds, so a formally empty shell has one too.", "Energies are from the Fermi level, and states are counted down to −12 eV, or −17 for Sc 3d and Al 3p. A shell may have gaps between its marks, so its centre is a mean and needn't be a level. Weight in a distant band can pull a mark far out, and the centre too.", "Densities of states are of both spins, and are converged to about 5%, except beside narrow peaks and in dips. Those at the Fermi level are averaged over about 0.1 eV, so beside a steep edge they take in its tail.", "The rest of the states lies in shells that aren't named, such as most elements' outer s, or in no orbital, as between the atoms. Most metals' empty p shells aren't projected on, so their neighbours' counts and shares take in part of that weight.", "The d shell of Sc is wide enough to take in part of the neighbours' states, so its weight in the filled states and at the Fermi level can be too high."], "values": {"filled_shells": {"Sc 3d": {"electrons_per_atom": 1.8, "centre_eV": -2.35, "lower_mark_eV": -5.1, "upper_mark_eV": -0.3}, "Pd 4d": {"electrons_per_atom": 9.3, "centre_eV": -3.73, "lower_mark_eV": -4.9, "upper_mark_eV": -2.4}, "Al 3p": {"electrons_per_atom": 2.5, "centre_eV": -2.88, "lower_mark_eV": -5.3, "upper_mark_eV": -0.4}}, "states_at_the_fermi_level_per_eV_per_atom": 0.57, "mean_states_per_eV_per_atom_in_ranges_from_the_fermi_level": {"−1.5 to 0 eV": 0.48, "−0.3 to 0 eV": 0.47, "0 to 0.3 eV": 0.66, "0 to 1.5 eV": 0.62}, "shares_at_the_fermi_level_percent": {"Sc 3d": 46, "Al 3p": 23, "Pd 4d": 21, "the rest": 11}, "states_at_the_fermi_level_per_eV_per_atom_of_its_element": {"Sc 3d": 0.79, "Pd 4d": 0.27, "Al 3p": 0.59}}, "structure": {"cell": {"a": 4.505, "c": 8.529}, "sites": [["Sc", "1a", 0, 0, 0], ["Sc", "2d", "1/3", "2/3", 0.4152], ["Pd", "2c", 0, 0, 0.3282], ["Pd", "2d", "1/3", "2/3", 0.099], ["Al", "2d", "1/3", "2/3", 0.7853]], "relaxed_in": "r²SCAN", "starting_structure": "a calculated one from the Alexandria database"}, "ground_state": {"method": "r²SCAN", "program": "our DFT code", "energy_above_hull_meV_per_atom": 66, "magnetic_order": "none"}, "notes_on_the_results": {"notes": ["Within 1.5 eV of the Fermi level the density of states, per eV and atom and averaged over about 0.1 eV, is highest (0.94) at +1.20 eV. Within 1.5 eV of the Fermi level it is lowest (0.33) at the lower end of that range."]}, "run_times": {"this_property": ["Our DFT code, r²SCAN single point with density of states (9 atoms, 324 k-points, 2,312-point k-mesh for the density of states): 16 s on 16 vCPUs (AMD EPYC)."]}}